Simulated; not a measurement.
{"material": "amorphous Sb₂₄Te₇₆", "family": "selector and phase-change alloys", "design": {"base": "Te", "second": "Sb", "second_percent": 24, "third": null, "third_percent": 0, "fourth": null, "fourth_percent": 0}, "nominal_atomic_percent": {"Sb": 24.0, "Te": 76.0}, "method": "One cell of this glass, which learned potentials quenched from the melt and DFT then relaxed. One cell's values scatter about the glass's. The melts were cooled under a load, which was chosen to bring six trial glasses near their measured densities. So fast a quench leaves more disorder than a real glass has, and the composition may really crystallise or unmix. VASP then calculated the cells in r²SCAN+rVV10 at one k-point, without spin. A cell counts as relaxed if no force is over 0.15 eV/Å. A learned potential proposes how the ions follow a strain or a field, and directions in which it slides are pinned. That can leave one cell's modulus a fifth too high. The moduli are Voigt's averages, an upper bound. Neighbours are counted within 0.4 Å of the sum of their covalent radii but not across four-membered rings, and their means are over the atoms. The mean bond length averages each kind of bond's median. The formation energy is from the elements' crystals and molecules, whose runs had their own cutoff and k-meshes, with no correction. The electrons' responses are plain r²SCAN's. The spectrum is of independent electrons on a finer mesh, with the empty bands raised by HSE06's shift. Tauc's line is fitted where α is 100,000 to 400,000 per cm. The index is at 1550 nm, from that spectrum alone. The index leaves out the defects' absorption, below the Tauc gap or under 0.25 eV in r²SCAN. A nearly gapless cell's index can be a fifth from the others'.", "check_against_measurements": {"summary": "Against measurements on chalcogenide films and glasses, this method's mean error, and its root-mean-square error in a change, were: density 3% low and 4% (32 cases, and 1 with no value); Young's modulus 14% low and 20% (32 cases); index 7% high and 11% (18 cases); dielectric constant κ 4% high and 24% (8 cases, and 2 with no value); Tauc gap 22% low and 29% (27 cases). Over amorphous materials of all sorts, they were 1% high and 2% for 50 bond lengths, and 1% high and 13% for 53 coordination numbers. Between like materials the Tauc gap did no better than predicting no change. There were too few cases to judge dielectric constant κ. No formation energy or thermal conductivity was compared.", "properties": {"density": {"bar": "met", "least_change_taken_as_resolved": "10%"}, "Young's modulus": {"bar": "missed, with an error in a change of 20%, against a bar of 13% and 44% for predicting no change", "least_change_taken_as_resolved": "22%"}, "refractive index": {"bar": "missed, with an error in a change of 11%, against a bar of 3.5% and 22% for predicting no change", "least_change_taken_as_resolved": "13%"}, "mean bond length": {"bar": "missed, with an error in a change of 2.7% among films, against a bar of 2% and 22% for predicting no change", "least_change_taken_as_resolved": "4%"}, "mean coordination number": {"bar": "missed, with an error in a change of 13% (15% among films), against a bar of 10% and 69% for predicting no change", "least_change_taken_as_resolved": "17%"}}, "failed": {"Tauc gap, between like materials": "an error in a change of 29%, against a bar of 9% and 24% for predicting no change"}}, "atoms_in_the_cell": {"Sb": 24, "Te": 76}, "density_g_per_cm3": 5.853, "youngs_modulus_gpa": 20.69, "mean_coordination": 2.54, "mean_bond_length_angstrom": 2.903, "formation_energy_ev_per_atom": 0.045, "bulk_modulus_gpa": 17.124, "shear_modulus_gpa": 7.966, "failures": [], "structure_from_the_learned_potential": {"cubic_cell_side_angstrom": 15.054, "positions_angstrom": {"Sb": [[6.262, 12.539, 10.721], [3.358, 5.524, 2.861], [4.1, 7.089, 11.581], [7.949, 3.146, 12.398], [12.486, 3.184, 13.591], [14.682, 9.273, 3.07], [13.477, 0.25, 10.617], [6.34, 3.546, 8.53], [13.323, 8.096, 7.001], [7.378, 11.848, 7.075], [10.571, 13.565, 5.021], [3.158, 1.856, 10.658], [12.475, 7.631, 11.081], [10.115, 5.294, 8.519], [6.786, 7.845, 8.028], [4.786, 1.134, 14.879], [13.286, 12.899, 1.906], [11.593, 10.887, 12.191], [4.665, 14.624, 7.525], [2.635, 3.457, 6.55], [11.888, 4.622, 2.714], [10.488, 0.909, 1.807], [0.743, 0.89, 14.198], [1.814, 12.195, 4.561]], "Te": [[1.343, 14.275, 2.111], [15.045, 6.757, 1.717], [6.174, 5.948, 15.007], [0.11, 11.91, 12.093], [8.791, 9.758, 0.424], [4.212, 3.467, 12.923], [14.506, 5.44, 4.129], [11.713, 4.933, 10.783], [14.71, 13.993, 5.954], [7.126, 10.59, 2.586], [0.721, 13.713, 10.029], [7.927, 14.835, 5.217], [9.275, 3.749, 1.498], [5.22, 2.319, 5.717], [6.691, 8.074, 12.218], [11.372, 1.853, 4.539], [13.28, 1.724, 8.119], [12.152, 8.618, 4.34], [5.713, 9.572, 5.835], [9.522, 12.797, 12.158], [2.079, 0.725, 7.758], [3.066, 7.174, 14.576], [7.688, 0.531, 2.468], [12.526, 5.005, 6.703], [3.613, 0.863, 3.722], [1.99, 3.588, 14.606], [14.829, 4.089, 8.231], [9.041, 7.172, 1.431], [11.912, 7.037, 1.154], [13.538, 13.721, 13.527], [5.485, 13.574, 1.348], [4.114, 8.013, 8.786], [3.183, 14.606, 13.118], [4.447, 13.092, 5.041], [1.482, 9.398, 13.892], [11.086, 0.712, 13.766], [9.976, 1.733, 10.994], [14.416, 0.75, 3.881], [8.958, 3.295, 4.867], [5.425, 10.955, 12.972], [13.827, 2.859, 0.998], [3.816, 6.27, 5.638], [6.569, 5.605, 6.059], [9.714, 10.984, 5.799], [3.029, 12.31, 0.572], [13.474, 10.392, 0.669], [7.484, 8.226, 4.073], [5.939, 1.208, 10.242], [10.418, 12.992, 2.046], [9.919, 4.679, 13.954], [11.429, 11.037, 9.209], [3.942, 12.344, 9.156], [7.647, 12.505, 14.279], [5.767, 4.296, 2.181], [9.238, 2.571, 8.275], [2.89, 10.205, 2.512], [11.401, 14.127, 7.984], [10.13, 8.553, 12.635], [0.232, 7.921, 9.687], [13.907, 6.395, 13.364], [3.458, 4.358, 9.242], [7.494, 0.853, 14.029], [1.927, 3.132, 3.448], [13.313, 11.838, 4.661], [4.995, 8.556, 1.102], [10.738, 8.373, 8.551], [1.891, 10.288, 6.779], [7.75, 10.421, 9.525], [0.0, 2.292, 11.801], [10.197, 5.859, 4.829], [0.874, 5.881, 11.496], [14.186, 10.758, 8.064], [8.682, 14.299, 8.443], [7.432, 5.773, 10.311], [2.954, 9.708, 11.531], [0.982, 7.852, 5.557]]}}, "structure_relaxed_by_dft": {"cubic_cell_side_angstrom": 15.298, "positions_angstrom": {"Sb": [[6.732, 12.982, 10.614], [3.531, 5.758, 3.022], [4.281, 7.587, 11.719], [7.916, 3.322, 12.537], [12.781, 3.234, 13.506], [14.919, 9.463, 3.227], [12.985, 15.17, 11.424], [6.392, 3.824, 8.58], [13.786, 8.018, 7.188], [7.171, 12.002, 6.955], [10.66, 13.656, 5.157], [3.382, 2.276, 11.079], [12.827, 7.641, 11.167], [10.049, 5.584, 8.658], [6.935, 8.107, 7.965], [4.854, 1.46, 15.076], [13.512, 13.14, 2.205], [11.746, 10.984, 12.869], [4.862, 15.08, 7.654], [2.583, 3.28, 6.919], [11.976, 4.834, 2.677], [10.699, 0.713, 1.942], [0.798, 0.889, 14.344], [1.875, 12.598, 4.612]], "Te": [[1.524, 14.767, 2.05], [15.033, 7.046, 1.566], [6.578, 5.935, 0.124], [0.566, 12.496, 13.127], [8.754, 9.835, 0.331], [4.244, 3.856, 13.452], [14.568, 5.571, 4.292], [11.931, 5.008, 10.639], [15.209, 14.185, 6.075], [7.037, 10.783, 2.408], [14.918, 13.215, 10.648], [8.214, 0.043, 5.08], [9.671, 3.701, 1.303], [5.24, 2.391, 5.837], [6.713, 8.838, 12.579], [12.064, 2.02, 4.919], [12.694, 0.381, 8.546], [12.399, 9.11, 4.51], [5.739, 9.72, 5.817], [9.747, 12.88, 12.252], [2.309, 0.741, 8.386], [2.957, 7.359, 14.734], [7.843, 0.585, 2.278], [13.131, 4.311, 6.624], [3.566, 1.079, 3.762], [1.615, 3.575, 14.844], [14.963, 3.268, 8.304], [8.813, 7.252, 1.425], [12.3, 7.07, 0.961], [13.337, 13.995, 14.353], [5.627, 13.9, 1.311], [4.364, 8.525, 8.948], [3.439, 15.129, 13.195], [4.499, 13.61, 5.135], [1.259, 9.447, 13.91], [11.074, 0.538, 14.46], [9.878, 1.89, 11.071], [14.742, 0.919, 4.257], [9.323, 3.312, 5.118], [5.575, 11.372, 12.978], [14.142, 2.804, 0.682], [3.881, 6.269, 5.835], [6.708, 5.787, 6.174], [9.503, 11.143, 5.549], [3.057, 12.829, 0.568], [13.843, 10.695, 0.901], [7.415, 8.36, 3.842], [6.064, 1.554, 10.567], [10.661, 13.092, 2.172], [10.21, 4.726, 14.087], [12.72, 11.077, 10.117], [4.418, 12.557, 9.065], [7.864, 12.676, 14.336], [5.903, 4.388, 2.317], [9.413, 2.762, 8.359], [2.934, 10.504, 2.327], [10.8, 13.651, 8.321], [10.429, 8.519, 12.812], [0.311, 7.635, 9.691], [14.211, 5.949, 13.367], [3.61, 4.68, 9.309], [7.533, 1.088, 14.226], [1.99, 3.416, 3.561], [13.512, 11.844, 4.984], [4.781, 9.081, 0.876], [11.371, 8.784, 8.743], [2.195, 10.502, 6.604], [8.096, 10.835, 9.39], [15.034, 1.829, 11.753], [10.358, 5.928, 4.756], [0.864, 5.443, 11.425], [15.132, 10.451, 8.046], [8.237, 14.842, 8.295], [7.679, 5.922, 10.279], [2.84, 10.03, 11.649], [1.067, 7.413, 5.45]]}}, "run_times": ["melt and quench on a learned NEP in LAMMPS, and an anneal on PET-MAD-S 1.6, 6 runs (100 atoms): 1,044 to 1,622 s each on 4 vCPUs (AMD EPYC).", "r²SCAN+rVV10 relaxation in VASP, 5 runs (100 atoms): 1,439 to 3,147 s each on 16 vCPUs (AMD EPYC, Intel Xeon).", "a step, with no result, 3 runs: 70 to 155 s each on 16 vCPUs (AMD EPYC, Intel Xeon).", "r²SCAN+rVV10 elastic constants in VASP, 5 runs (100 atoms): 1,334 to 3,059 s each on 16 vCPUs (AMD EPYC, Intel Xeon).", "HSE06 levels in VASP, 3 runs (100 atoms): 219 to 237 s each on 16 vCPUs (AMD EPYC).", "r²SCAN optical spectrum in VASP, 3 runs (100 atoms): 652 to 709 s each on 16 vCPUs (AMD EPYC)."]}